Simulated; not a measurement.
{"formula": "Ca4TiSn3Si4O20", "space_group": "P-1", "property": "dielectric response", "method": {"name": "r²SCAN perturbation theory, at 0 K", "program": "dft", "known_error": "In our tests against measurements, in r²SCAN, electronic permittivities under 5, in transition metals' compounds, were typically 10% off (4 crystals), and static ones under 20 were 4% off (85, mostly measured at room temperature)."}, "notes": ["But for a few atoms, the crystal's cell is nearly 2 copies of a smaller one. The smaller cell's bands and phonon branches are folded into this one's zone, so a gap may be direct, or a state or mode lie at Γ, only by that folding.", "The indices and the reflectance, at normal incidence, hold well below the gap and above the vibrations, and the polarisability is by Clausius and Mossotti's relation. A single permittivity is a mean over directions, and the single index and the reflectance follow from the mean electronic permittivity. The principal indices are listed lowest first, and the birefringence is their spread.", "Tensors have x along a and y in the plane of a and b, and a Born tensor is that of the atom at its site's listed position, with a row for each direction of the field. An element's sites are numbered in the structure's order.", "The listed frequencies are harmonic, at Γ and transverse, with each degenerate set given once. Stability away from Γ wasn't calculated.", "The values leave out spin–orbit coupling.", "The remaining notes are on the crystal's structure and ground state.", "In a wide-gap oxide of Ti, V, Nb, Ta, Mo or W, the gap in r²SCAN is typically 0 to 15% below the measured edge of absorption, by our tests."], "values": {"static_permittivity": 15.1, "electronic_permittivity": 3.39, "ionic_permittivity": 11.7, "refractive_index": 1.84, "principal_refractive_indices": [1.813, 1.841, 1.867], "birefringence": 0.054, "reflectance_below_the_gap": 0.088, "electronic_polarisability_Å3_per_formula_unit": 40.8, "static_permittivity_tensor": [[15.4, -4.0, -3.2], [-4.0, 16.8, 4.4], [-3.2, 4.4, 13.2]], "electronic_permittivity_tensor": [[3.29, -0.01, -0.03], [-0.01, 3.48, -0.02], [-0.03, -0.02, 3.38]], "born_charges_e": [{"site": "Ca1", "mean": 2.48, "tensor": [[2.41, 0.04, 0.12], [0.09, 2.56, -0.45], [0.07, -0.32, 2.48]]}, {"site": "Ca2", "mean": 2.44, "tensor": [[2.47, 0.05, 0.13], [0.08, 2.27, -0.21], [0.12, -0.25, 2.57]]}, {"site": "Ti", "mean": 5.23, "tensor": [[5.0, -0.43, -0.39], [0.05, 6.01, 0.07], [-0.2, 0.49, 4.66]]}, {"site": "Sn1", "mean": 4.13, "tensor": [[4.09, -0.04, -0.33], [0.22, 4.26, -0.2], [-0.22, 0.06, 4.03]]}, {"site": "Sn2", "mean": 4.32, "tensor": [[4.14, -0.32, -0.09], [-0.14, 4.56, 0.63], [0.26, 0.22, 4.27]]}, {"site": "Si1", "mean": 3.28, "tensor": [[2.91, 0.32, 0.25], [-0.17, 3.22, -0.08], [-0.26, -0.18, 3.7]]}, {"site": "Si2", "mean": 3.37, "tensor": [[3.29, 0.62, 0.28], [-0.19, 3.43, -0.3], [-0.17, -0.27, 3.41]]}, {"site": "O1", "mean": -2.0, "tensor": [[-2.05, -0.21, -0.71], [-0.23, -1.64, -0.16], [-0.61, -0.04, -2.31]]}, {"site": "O2", "mean": -2.09, "tensor": [[-1.75, -0.07, 0.28], [-0.02, -1.41, 0.11], [0.22, 0.12, -3.1]]}, {"site": "O3", "mean": -2.38, "tensor": [[-1.68, 1.0, 0.42], [0.9, -3.44, -0.46], [0.41, -0.6, -2.02]]}, {"site": "O4", "mean": -2.03, "tensor": [[-1.81, 0.24, -0.14], [0.38, -2.66, 0.4], [-0.15, 0.36, -1.62]]}, {"site": "O5", "mean": -2.01, "tensor": [[-2.14, -0.71, 0.05], [-0.53, -2.21, 0.22], [0.13, 0.23, -1.67]]}, {"site": "O6", "mean": -2.15, "tensor": [[-2.73, -1.1, 0.03], [-0.97, -2.17, 0.25], [0.15, 0.26, -1.54]]}, {"site": "O7", "mean": -1.92, "tensor": [[-1.8, 0.29, -0.1], [0.38, -2.28, 0.23], [-0.07, 0.3, -1.68]]}, {"site": "O8", "mean": -1.97, "tensor": [[-1.57, 0.45, 0.31], [0.38, -2.23, -0.18], [0.24, -0.16, -2.11]]}, {"site": "O9", "mean": -1.99, "tensor": [[-1.96, -0.03, 0.35], [0.06, -1.52, 0.13], [0.42, 0.04, -2.49]]}, {"site": "O10", "mean": -2.03, "tensor": [[-2.28, -0.34, -0.81], [-0.14, -1.6, -0.06], [-0.53, 0.01, -2.22]]}], "infrared_active_frequencies_cm-1": [60, 79, 133, 139, 147, 149, 177, 191, 203, 214, 224, 238, 244, 248, 263, 268, 278, 283, 290, 301, 301, 320, 325, 337, 351, 362, 387, 408, 454, 469, 486, 505, 512, 531, 547, 555, 559, 575, 691, 783, 841, 856, 868, 872, 891, 900, 918, 984], "permittivity_that_each_adds": [3.35, 1.3, 0.09, 0.11, 0.09, 0.08, 0.02, 0.37, 0.24, 0.6, 0.56, 0.14, 0.12, 0.34, 0.39, 0.11, 0.21, 0.41, 0.16, 0.37, 0.13, 0.46, 0.14, 0.06, 0.08, 0.08, 0.03, 0.27, 0.11, 0.03, 0.1, 0.03, 0.01, 0.02, 0.04, 0.05, 0.08, 0.0, 0.19, 0.13, 0.18, 0.05, 0.09, 0.02, 0.02, 0.1, 0.15, 0.0], "other_optical_frequencies_cm-1": [53, 72, 131, 137, 143, 168, 170, 182, 190, 205, 219, 241, 255, 275, 285, 288, 294, 301, 312, 322, 337, 344, 349, 366, 386, 432, 485, 491, 509, 520, 535, 550, 552, 566, 574, 740, 766, 853, 863, 873, 883, 905, 922, 966, 968], "highest_polar_longitudinal_frequency_cm-1": 1013}, "structure": {"cell": {"a": 6.658, "b": 7.944, "c": 7.902, "alpha": 67.85, "beta": 86.32, "gamma": 86.91}, "sites": [["Ca", "2i", 0.1036, 0.5569, 0.223], ["Ca", "2i", 0.373, 0.9601, 0.2853], ["Ti", "1a", 0, 0, 0], ["Sn", "1h", 0.5, 0.5, 0.5], ["Sn", "2i", 0.2491, 0.7506, 0.7521], ["Si", "2i", 0.1252, 0.1924, 0.5571], ["Si", "2i", 0.3745, 0.3048, 0.9438], ["O", "2i", 0.03, 0.2343, 0.3591], ["O", "2i", 0.0423, 0.8577, 0.2705], ["O", "2i", 0.1196, 0.8013, 0.9593], ["O", "2i", 0.2071, 0.473, 0.9015], ["O", "2i", 0.2135, 0.3899, 0.5326], ["O", "2i", 0.2704, 0.1128, 0.9724], ["O", "2i", 0.2952, 0.0277, 0.5956], ["O", "2i", 0.3768, 0.7119, 0.5386], ["O", "2i", 0.4508, 0.6505, 0.2225], ["O", "2i", 0.472, 0.264, 0.14]], "relaxed_in": "r²SCAN", "starting_structure": "a calculated one from the Materials Project"}, "ground_state": {"method": "r²SCAN", "program": "dft", "energy_above_hull_meV_per_atom": 1, "magnetic_order": "none"}, "notes_on_the_results": {"notes": ["Of the 11.7 that the ions add to the mean permittivity, 3.35 comes from the vibration at 60 cm⁻¹ (kinetic energy 84% Ca) and 1.30 from that at 79 cm⁻¹ (82% Ca). The polar vibrations' mean frequency, weighted by what each adds and taken over inverse squares, is 97 cm⁻¹.", "The lowest optical vibration's kinetic energy is 83% Ca and 16% O, and the highest one's 65% O and 34% Si.", "The structure's symmetry forbids piezoelectricity."]}, "run_times": {"this_property": ["r²SCAN DFPT Γ-point phonons, permittivity and Born charges with their ground state (32 atoms, 24 k-points, further k-points of its own for the field's response): 2.0 min on 16 vCPUs (Intel Xeon)."]}}